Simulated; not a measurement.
{"formula": "Rb2TaTe3", "space_group": "P-1", "property": "electric field gradients and quadrupole couplings", "method": {"name": "r²SCAN+rVV10", "program": "dft", "known_error": "In our tests on 74 crystals, 83 quadrupole couplings of various elements lay typically 10% from the measured ones, and within 25% four times in five, though small ones can be far off."}, "notes": ["The gradients are for atoms at rest. Vzz is the tensor's principal value of largest size. A coupling is the size of eQVzz/h, for the isotope's tabulated quadrupole moment Q (Stone, IAEA, INDC(NDS)-0833, 2021). A site's number counts its element's sites in the structure's order.", "Spin–orbit coupling is left out, which can move the gradients at and beside Ta and Te. In our tests it moved some heavy elements' by next to nothing, and Bi's in Bi₂Se₃ by over half.", "The remaining notes are on the crystal's structure and ground state.", "The gap in r²SCAN+rVV10 is typically 20 to 30% too narrow, by our tests."], "caution": "Some of these results are doubtful; see the notes after them.", "structure": {"cell": {"a": 7.656, "b": 8.093, "c": 9.313, "alpha": 73.95, "beta": 69.61, "gamma": 68.84}, "sites": [["Rb", "2i", 0.0898, 0.19, 0.1349], ["Rb", "2i", 0.375, 0.5383, 0.3046], ["Ta", "2i", 0.3799, 0.0485, 0.6591], ["Te", "2i", 0.1425, 0.3663, 0.7126], ["Te", "2i", 0.2644, 0.9136, 0.4873], ["Te", "2i", 0.3913, 0.8195, 0.918]], "relaxed_in": "r²SCAN+rVV10", "starting_structure": "a calculated one from the Open Quantum Materials Database"}, "values": {"sites": {"Rb1": {"Vzz_1e21_V_per_m2": 1.68, "asymmetry": 0.75, "Vzz_axis": "at 52° to its shortest bond (to Te)", "isotope": "87Rb", "quadrupole_coupling_size_MHz": 5.42, "highest_NQR_line_MHz": 2.95}, "Rb2": {"Vzz_1e21_V_per_m2": 1.81, "asymmetry": 0.86, "Vzz_axis": "at 80° to its shortest bond (to Te)", "isotope": "87Rb", "quadrupole_coupling_size_MHz": 5.85, "highest_NQR_line_MHz": 3.27}, "Ta": {"Vzz_1e21_V_per_m2": -23.4, "asymmetry": 0.57, "isotope": "181Ta", "quadrupole_coupling_size_MHz": 1797, "highest_NQR_line_MHz": 372}, "Te1": {"Vzz_1e21_V_per_m2": -5.77, "asymmetry": 0.92}, "Te2": {"Vzz_1e21_V_per_m2": 5.37, "asymmetry": 0.12}, "Te3": {"Vzz_1e21_V_per_m2": 5.38, "asymmetry": 0.73}}}, "ground_state": {"method": "r²SCAN+rVV10", "program": "dft", "energy_above_hull_meV_per_atom": 44, "magnetic_order": "none"}, "notes_on_the_results": {"notes": ["Where the asymmetry is near 1, Vzz's sign and axis say little."]}, "run_times": {"this_property": ["r²SCAN+rVV10 single point with electric field gradients (12 atoms, 80 k-points): 13 s on 16 vCPUs (AMD EPYC)."]}}